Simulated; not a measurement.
{"formula": "Sr4Mg3F14", "space_group": "P-62m", "property": "spin–orbit splittings at the band edges", "method": {"name": "r²SCAN with spin–orbit coupling", "program": "dft", "known_error": "In our tests on 11 semiconductors with no atom heavier than tellurium, r²SCAN's split-off energies were typically 5% under the measured ones (in Carrier and Wei, arXiv:cond-mat/0403409), while its gaps are usually too narrow, and its spin splittings have had only one test against measurement (Sakano et al., arXiv:1205.3005)."}, "notes": ["The bands, and so the gap, were made self-consistent with spin–orbit coupling, with no atom moved.", "The remaining notes are on the crystal's structure and ground state.", "The gap of a halide in r²SCAN is typically 25 to 35% too narrow, by our tests."], "structure": {"cell": {"a": 6.674, "c": 7.169}, "sites": [["Sr", "2c", "1/3", "2/3", 0], ["Sr", "2e", 0, 0, 0.2377], ["Mg", "3g", 0.4619, 0, 0.5], ["F", "2d", "1/3", "2/3", 0.5], ["F", "3f", 0.7345, 0, 0], ["F", "3g", 0.7571, 0, 0.5], ["F", "6i", 0.3928, 0, 0.2369]], "relaxed_in": "r²SCAN", "starting_structure": "a guess, made by putting other elements into another crystal's structure, and relaxing or resizing it with learned potentials"}, "values": {"r²SCAN_gap_without_the_coupling_eV": 7.92, "r²SCAN_gap_with_the_coupling_eV": 7.89, "valence_top_at": "Γ", "conduction_bottom_at": "Γ", "valence_spin_splitting_meV": 0, "valence_spin_splitting_coefficient_α_eV_Å": "under 0.05", "conduction_spin_splitting_meV": 0, "conduction_spin_splitting_coefficient_α_eV_Å": "under 0.05"}, "ground_state": {"method": "r²SCAN", "program": "dft", "energy_above_hull_meV_per_atom": 25, "magnetic_order": "none"}, "notes_on_the_results": {"notes": ["Without the coupling, neither edge is a threefold level that lies clear of the other bands, so no split-off energy is given.", "Spins at the valence edge: the band's two branches lie within 1 meV of each other. Near Γ they have no splitting that is linear in k, or one with a coefficient under 0.05 eV Å.", "Spins at the conduction edge: the band's two branches lie within 1 meV of each other. Near Γ they have no splitting that is linear in k, or one with a coefficient under 0.05 eV Å."]}, "run_times": {"this_property": ["r²SCAN+SOC single point with band energies (21 atoms, 4×4×4 k-mesh, with a search for the band edges over many further k-points): 61 s on 16 vCPUs (AMD EPYC)."]}}